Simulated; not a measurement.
{"formula": "TlVCl4", "space_group": "I4_1/amd", "property": "effective masses", "method": {"name": "r²SCAN+U+rVV10 without spin–orbit coupling or phonons, as the bare bands' conductivity masses, averaged over each edge's carriers at 300 K", "program": "The DFT code and BoltzTraP2 26.3.1"}, "notes": ["A carrier's mass is the harmonic mean over directions.", "The distance to the next band is the least at one k-point, among the states within 0.1 eV of the edge.", "Spin–orbit coupling on its heavy atoms can change the masses markedly.", "The moments are held in their order, which a real crystal may have lost at 300 K. Another order, even of nearly the same energy, can halve or double a heavy mass.", "These masses can depend strongly on the U, and with the same U two codes differed by a quarter in one of our tests. Real carriers in such a crystal may hop as small polarons, which are left out.", "Coordinates of k are in the reciprocal axes of the conventional cell.", "The remaining notes are on the crystal's structure and ground state.", "In our tests on five chlorides and bromides, the gap in r²SCAN with a U was up to 1.5 eV too narrow.", "r²SCAN+U+rVV10 can choose the wrong magnetic order, or give one to a crystal that really has none."], "caution": "Some of these results are doubtful; see the notes after them.", "structure": {"origin_choice": 2, "cell": {"a": 9.773, "c": 8.25}, "sites": [["Tl", "4a", 0, 0.75, 0.125], ["V", "4b", 0, 0.25, 0.375], ["Cl", "16h", 0, 0.0687, 0.2096]], "relaxed_in": "r²SCAN+U+rVV10 (U = 1 eV on V)", "starting_structure": "a calculated one from the Alexandria database"}, "values": {"electron_mass_mₑ": 8.3, "electron_masses_by_direction_mₑ": {"in the ab plane": 8.3, "along c": 8.3}, "electron_density_of_states_mass_mₑ": 11, "effective_density_of_conduction_states_at_300_K_per_cm3": 9.5e+20, "conduction_bottom_at": "zone-boundary point k = (1, 0, 0)", "distance_to_the_next_conduction_band_of_its_spin_eV": 0.0, "hole_mass_mₑ": 2.2, "hole_masses_by_direction_mₑ": {"in the ab plane": 5.9, "along c": 0.97}, "hole_density_of_states_mass_mₑ": 2.5, "effective_density_of_valence_states_at_300_K_per_cm3": 1e+20, "valence_top_at": "Γ", "distance_to_the_next_valence_band_of_its_spin_eV": 0.14}, "ground_state": {"method": "r²SCAN+U+rVV10", "program": "dft", "energy_above_hull_meV_per_atom": 122, "magnetic_order": "antiferromagnetic", "kind_of_order_is_decided_in_this_method": false}, "notes_on_the_results": {"notes": ["Two bands of one spin meet at the conduction bottom, to within 5 meV.", "The remaining notes are on the crystal's structure and ground state.", "The magnetic order is undecided, since the lowest states are too close to rank with confidence.", "The gap depends on the order: in r²SCAN+U+rVV10 and on the same k-points, another state, with a net moment of 2.0 μB per formula unit, has a gap that is 0.25 eV narrower."], "on_the_method": {"known_error": "We have no test on magnets or on bands as narrow as its electrons', whose masses depend strongly on the functional and the U, and whose real carriers often hop as small polarons."}}, "run_times": {"this_property": ["r²SCAN+U+rVV10 single point with band energies, 5 runs (12 atoms, 5×5×5 k-mesh, spin-polarised): from 47 s (bands at 18 k-points) to 2.5 min (bands at 112 k-points) on 16 vCPUs (Intel Xeon), summing to 7.7 min.", "BoltzTraP2, band interpolation and Boltzmann transport (12 atoms, 10 bands, 327 irreducible k-points): 5 s on 4 vCPUs (Intel Xeon).", "Together these used 2.0 vCPU-hours."]}}